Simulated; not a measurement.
{"formula": "AgGaGeS4", "space_group": "I-4", "property": "orbital make-up of the electronic states", "method": {"name": "r²SCAN, with Löwdin's projections of the states", "program": "our DFT code", "known_error": "In our tests on 61 crystals, our DFT code and VASP agreed within 0.05 eV on a centre and 1 point on a share nine times in ten, but another choice of orbitals often changes a share by 10 to 60% of itself, and typically moves a centre by 0.1 eV, or by 0.3 for an early metal's d and 0.7 for a metal's p."}, "notes": ["Our DFT code projects the states on free atoms' orbitals, made orthogonal by Löwdin's method, and our own script averages over energy, so counts and shares are approximate.", "A shell's centre is the mean energy of the middle 80% of its filled states, over all its element's atoms, and its marks are the means around their 10% and 90% points. Its count includes its share of the bonds, so a formally empty shell has one too.", "Energies are from the valence-band top, and states are counted down to −12 eV, or −17 for Ga 4s, Ga 4p, Ge 4s, Ge 4p and S 3p. A shell may have gaps between its marks, so its centre is a mean and needn't be a level. Weight in a distant band can pull a mark far out, and the centre too.", "The shares of the highest filled and the lowest empty state are means over any states that are degenerate with them. Those within 0.3 eV can differ, since a flatter band nearby can outweigh that state.", "The rest of the states lies in shells that aren't named, such as most elements' outer s, or in no orbital, as between the atoms. At the lowest empty state it is so large that the named shells are a poor description. Most metals' empty p shells aren't projected on, so their neighbours' counts and shares take in part of that weight.", "The remaining notes are on the crystal's structure and ground state.", "r²SCAN puts Cu's and Ag's filled d levels too high, so such a compound's gap is typically 0.6 to 1.1 eV too narrow, and can close."], "caution": "The crystal's structure or ground state is in some doubt; see the notes after the results.", "values": {"filled_shells": {"Ag 4d": {"electrons_per_atom": 9.8, "centre_eV": -2.61, "lower_mark_eV": -3.9, "upper_mark_eV": -0.7}, "Ga 4s": {"electrons_per_atom": 1.0, "centre_eV": -7.84, "lower_mark_eV": -13.7, "upper_mark_eV": -4.1}, "Ga 4p": {"electrons_per_atom": 1.7, "centre_eV": null, "lower_mark_eV": null, "upper_mark_eV": -1.7}, "Ge 4s": {"electrons_per_atom": 1.2, "centre_eV": -10.08, "lower_mark_eV": -14.4, "upper_mark_eV": -6.3}, "Ge 4p": {"electrons_per_atom": 2.2, "centre_eV": null, "lower_mark_eV": null, "upper_mark_eV": -2.4}, "S 3p": {"electrons_per_atom": 4.6, "centre_eV": -2.66, "lower_mark_eV": -5.8, "upper_mark_eV": -0.5}}, "shares_within_0.3_eV_of_the_valence_band_top_percent": {"S 3p": 69, "Ag 4d": 26, "Ge 4p": 1, "Ga 4p": 1, "the rest": 3}, "shares_within_0.3_eV_of_the_conduction_band_bottom_percent": {"S 3p": 34, "Ge 4s": 20, "Ga 4s": 12, "Ga 4p": 1, "the rest": 33}, "shares_of_the_highest_filled_state_percent": {"S 3p": 70, "Ag 4d": 27, "the rest": 3}, "shares_of_the_lowest_empty_state_percent": {"S 3p": 27, "Ge 4s": 17, "Ga 4s": 14, "the rest": 41}}, "structure": {"cell": {"a": 5.737, "c": 9.675}, "sites": [["Ag", "2a", 0, 0, 0], ["Ga", "2b", 0, 0, 0.5], ["Ge", "2c", 0, 0.5, 0.25], ["S", "8g", 0.2187, 0.2435, 0.3646]], "relaxed_in": "r²SCAN", "starting_structure": "a calculated one from the Alexandria database"}, "ground_state": {"method": "r²SCAN", "program": "our DFT code", "energy_above_hull_meV_per_atom": 0, "magnetic_order": "none"}, "notes_on_the_results": {"notes": ["Part of Ga 4p lies far down, among the s bands, which pull its lower mark down to −13.3 eV, and can pull its centre too, which comes out at −6.24 eV, so neither is given as a value.", "Part of Ge 4p lies far down, among the s bands, which pull its lower mark down to −12.9 eV, and can pull its centre too, which comes out at −6.28 eV, so neither is given as a value.", "The remaining notes are on the crystal's structure and ground state.", "Learned potentials relaxed some other structures of this formula and put them higher, and DFT didn't calculate them, so one may still be lower."]}, "run_times": {"this_property": ["Our DFT code, r²SCAN single point with density of states (7 atoms, 5×5×5 k-mesh, 12×12×12 k-mesh for the density of states): 11 s on 16 vCPUs (AMD EPYC)."]}}